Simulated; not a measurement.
{"formula": "Zr5Mn4Fe", "space_group": "P4/mmm", "property": "relaxed structure and formation energy", "method": {"name": "r²SCAN", "program": "dft", "known_error": "On magnetic metals in our tests, it missed measured formation enthalpies by 0.08 eV per atom and volumes by 2% on average. Its competing phases and elements may have used any of our builds. Put on one zero, their energies agreed within 0.13 meV per atom in nine of ten, but about one magnetic run in fifty ended in another state."}, "notes": ["A learned potential took the relaxation's first steps, and DFT finished it. No distortion of lower symmetry was looked for, except any that an order of spins or orbitals brings, so the crystal may be unstable against one.", "The hull is built from a list of measured and predicted phases of these elements, in the same method. Most of those were relaxed by a learned potential and then loosely by DFT, which in a few left the potential's cell as it was.", "In our tests the cohesive energies of 22 transition metals missed by 0.4 eV per atom on average, and a compound carries its elements' errors in proportion.", "The states at the Fermi level are averaged over about 0.1 eV.", "A label such as Zr1 counts that element's sites, in the structure's order.", "The formation energy is relative to ω-Zr (lower in r²SCAN than its usual form), antiferromagnetic δ-Mn (lower in r²SCAN than its usual form) and ferromagnetic bcc Fe.", "Our list of phases has no other structure of this formula, so none was compared.", "r²SCAN puts the magnetic metals Cr, Fe and Co too low in energy beside many of their compounds, so one that has been made can seem unstable, most of all where that element is among its competing phases. In our tests, the formation energies of CoSb, Co₂P, Zr₂Co, HfCo₂, FeGe, FeSi and Cr₃Si lay about 0.1 to 0.2 eV per atom above measured ones, but those of Pt's alloys with Cr or Fe (CrPt₃, FePt, FePt₃ and Fe₃Pt) lay about as far below.", "r²SCAN can give a metal moments that are too large, or that the real one lacks, and can choose the wrong order.", "r²SCAN's large moments on Mn made several metals' volumes over 5% too large in our tests."], "caution": "Some of these results are doubtful; see the notes after them.", "values": {"formation_energy_eV_per_atom": -0.009, "energy_above_hull_meV_per_atom": 124, "cohesive_energy_eV_per_atom": 4.61, "band_gap_eV": 0.0, "states_at_fermi_level_per_eV_per_atom": 0.95, "unenhanced_sommerfeld_coefficient_mJ_per_K2_per_mol_of_atoms": 2.24, "density_g_per_cm3": 6.54, "volume_Å3_per_atom": 18.57, "magnetic_order": "ferrimagnetic", "kind_of_order_is_decided_in_this_method": false, "net_moment_μB_per_formula_unit": 11.55, "dimensions_of_bonding": 3, "is_polar": false, "nearest_neighbours_Å": {"Zr–Fe": 2.77, "Zr–Mn": 2.92}, "neighbours": {"Zr1": "8 Mn at 2.93 Å and 6 Zr (4 at 3.22 and 2 at 3.71 Å)", "Zr2": "8 Mn at 2.94 Å and 6 Zr (4 at 3.22, 1 at 3.69 and 1 at 3.71 Å)", "Zr3": "4 Fe at 2.77 Å, 4 Mn at 2.92 Å and 6 Zr (1 at 3.15, 4 at 3.22 and 1 at 3.69 Å)", "Mn1": "8 Zr (4 at 2.93 and 4 at 2.94 Å) and 4 Mn at 3.22 Å [cuboctahedron]", "Mn2": "8 Zr (4 at 2.92 and 4 at 2.94 Å) and 4 Mn at 3.22 Å", "Fe": "8 Zr at 2.77 Å and 4 Fe at 3.22 Å"}, "shortest_distances_of_other_pairs_Å": {"Mn–Fe": 3.41}, "lowest_mixture_of_other_formulas": [{"formula": "ZrMn2", "space_group": "P6_3/mmc", "share_of_atoms": 0.6, "formation_energy_eV_per_atom": -0.171, "structure_is_from": "the Materials Project"}, {"formula": "Zr", "share_of_atoms": 0.25}, {"formula": "ZrFe2", "space_group": "Fd-3m", "share_of_atoms": 0.15, "formation_energy_eV_per_atom": -0.199, "structure_is_from": "the Materials Project"}], "energy_above_that_mixture_meV_per_atom": 124}, "structure": {"cell": {"a": 3.216, "c": 17.958}, "sites": [["Zr", "1a", 0, 0, 0], ["Zr", "2g", 0, 0, 0.2067], ["Zr", "2g", 0, 0, 0.4122], ["Mn", "2h", 0.5, 0.5, 0.1031], ["Mn", "2h", 0.5, 0.5, 0.3101], ["Fe", "1d", 0.5, 0.5, 0.5]], "relaxed_in": "r²SCAN", "before_relaxation": {"source": "a guess, made by putting other elements into a known structure and scaling its cell", "space_group": "P4/mmm", "cell": {"a": 3.196, "c": 15.74}, "sites": [["Zr", "1a", 0, 0, 0], ["Zr", "2g", 0, 0, 0.2033], ["Zr", "2g", 0, 0, 0.4013], ["Mn", "2h", 0.5, 0.5, 0.1014], ["Mn", "2h", 0.5, 0.5, 0.3066], ["Fe", "1d", 0.5, 0.5, 0.5]]}}, "notes_on_the_results": {"notes": ["The magnetic order is undecided, since the lowest states are too close to rank with confidence."]}, "run_times": {"relaxation_and_ground_state": ["The learned potential PET-OMat, first guess at the structure, which DFT may not use (10 atoms): 8 s on 4 vCPUs (AMD EPYC).", "r²SCAN single point, 4 runs (10 atoms, spin-polarised): from 26 s (50 k-points) to 65 s (288 k-points, light settings) on 4 vCPUs (AMD EPYC), summing to 3.1 min.", "r²SCAN single point, 2 runs (20 atoms, 144 k-points, spin-polarised, light settings): 2.4 to 2.8 min each on 16 vCPUs (AMD EPYC).", "r²SCAN relaxation, 6 runs (spin-polarised): from 21 s (10 atoms, 256 k-points, 5 steps) to 88 s (20 atoms, 242 k-points, 4 steps) on 16 vCPUs (AMD EPYC), summing to 4.7 min.", "r²SCAN single point, 12 runs (10 atoms, spin-polarised, light settings): from 21 s to 31 s (both of those: 288 k-points) on 4 vCPUs (AMD EPYC), summing to 4.8 min.", "r²SCAN single point, 27 runs (spin-polarised): from 11 s (20 atoms, 144 k-points, light settings) to 63 s (40 atoms, 108 k-points, light settings) on 16 vCPUs (AMD EPYC), summing to 10 min.", "r²SCAN single point with band energies (10 atoms, 484 k-points, bands at 145 k-points, spin-polarised): 27 s on 16 vCPUs (AMD EPYC).", "Together these used 6.0 vCPU-hours."]}}